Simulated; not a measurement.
{"formula": "CrReAl", "space_group": "I4mm", "property": "relaxed structure and formation energy", "method": {"name": "r²SCAN", "program": "our DFT code", "known_error": "On alloys and other crystals with few anions or none in our tests, it missed measured formation enthalpies by 0.05 eV per atom and volumes by 1.5% on average. Its competing phases and elements may have used any of our builds. Put on one zero, their energies agreed within 0.13 meV per atom in nine of ten, but about one magnetic run in fifty ended in another state."}, "notes": ["A learned potential took the relaxation's first steps, and DFT finished it. No distortion of lower symmetry was looked for, except any that an order of spins or orbitals brings, so the crystal may be unstable against one.", "The values with spin–orbit coupling rest on a further run, with no atom moved. All the others leave it out. In our tests on six compounds, our DFT code and VASP differed by 0.01 eV per atom on average in the coupling's effect on the formation energy.", "The hull is built from a list of measured and predicted phases of these elements, in the same method. Most of those were relaxed by a learned potential and then loosely by DFT, which in a few left the potential's cell as it was.", "In our tests the cohesive energies of 22 transition metals missed by 0.4 eV per atom on average, and a compound carries its elements' errors in proportion.", "The states at the Fermi level are averaged over about 0.1 eV.", "The formation energy is relative to antiferromagnetic bcc Cr, hcp Re and fcc Al.", "Our list of phases has no other structure of this formula, so none was compared.", "r²SCAN puts the magnetic metals Cr, Fe and Co too low in energy beside many of their compounds, so one that has been made can seem unstable, most of all where that element is among its competing phases. In our tests, the formation energies of CoSb, Co₂P, Zr₂Co, HfCo₂, FeGe, FeSi and Cr₃Si lay about 0.1 to 0.2 eV per atom above measured ones, but those of Pt's alloys with Cr or Fe (CrPt₃, FePt, FePt₃ and Fe₃Pt) lay about as far below."], "values": {"formation_energy_eV_per_atom": -0.164, "energy_above_hull_meV_per_atom": 79, "cohesive_energy_eV_per_atom": 5.04, "band_gap_eV": 0.0, "states_at_fermi_level_per_eV_per_atom": 0.41, "unenhanced_sommerfeld_coefficient_mJ_per_K2_per_mol_of_atoms": 0.96, "density_g_per_cm3": 11.03, "volume_Å3_per_atom": 13.3, "magnetic_order": "none", "formation_energy_with_spin_orbit_eV_per_atom": -0.146, "band_gap_with_spin_orbit_eV": 0.0, "states_at_fermi_level_with_spin_orbit_per_eV_per_atom": 0.42, "dimensions_of_bonding": 3, "is_polar": true, "nearest_neighbours_Å": {"Cr–Re": 2.48, "Cr–Al": 2.61}, "neighbours": {"Cr": "5 Re (4 at 2.48 and 1 at 3.16 Å), 5 Al (4 at 2.61 and 1 at 2.93 Å) and 4 Cr at 2.99 Å", "Re": "5 Cr (4 at 2.48 and 1 at 3.16 Å), 5 Al (4 at 2.67 and 1 at 2.83 Å) and 4 Re at 2.99 Å", "Al": "5 Cr (4 at 2.61 and 1 at 2.93 Å), 5 Re (4 at 2.67 and 1 at 2.83 Å) and 4 Al at 2.99 Å"}, "lowest_mixture_of_other_formulas": [{"formula": "Cr4Al", "space_group": "I4/m", "share_of_atoms": 0.417, "formation_energy_eV_per_atom": -0.113, "structure_is_from": "Alexandria"}, {"formula": "ReAl", "space_group": "P4/nmm", "share_of_atoms": 0.333, "formation_energy_eV_per_atom": -0.359, "structure_is_from": "the Materials Project"}, {"formula": "Re2Al", "space_group": "I4/mmm", "share_of_atoms": 0.25, "formation_energy_eV_per_atom": -0.306, "structure_is_from": "the Materials Project"}], "energy_above_that_mixture_meV_per_atom": 79}, "structure": {"cell": {"a": 2.991, "c": 8.922}, "sites": [["Cr", "2a", 0, 0, 0], ["Re", "2a", 0, 0, 0.3544], ["Al", "2a", 0, 0, 0.6717]], "relaxed_in": "r²SCAN", "before_relaxation": {"source": "a calculated one from the Alexandria database", "space_group": "I4mm", "cell": {"a": 3.015, "c": 8.953}, "sites": [["Cr", "2a", 0, 0, 0], ["Re", "2a", 0, 0, 0.3527], ["Al", "2a", 0, 0, 0.6709]]}}, "notes_on_the_results": {"notes": ["The relaxed crystal is itself among the listed phases, one from Alexandria.", "No lower state came from starting with parallel or opposed spins."]}, "run_times": {"relaxation_and_ground_state": ["The learned potential PET-OMat, first guess at the structure, which DFT may not use (3 atoms): 7 s on 4 vCPUs (Intel Xeon).", "Our DFT code, r²SCAN single point, 12 runs: from 7 s (3 atoms, 800 k-points, light settings) to 34 s (6 atoms, 400 k-points, spin-polarised, light settings) on 4 vCPUs (Intel Xeon), summing to 3.4 min.", "Our DFT code, r²SCAN single point, 2 runs (12 atoms, 288 k-points, spin-polarised, light settings): 16 to 20 s each on 16 vCPUs (Intel Xeon).", "Our DFT code, r²SCAN relaxation, 3 runs (3 atoms): from 18 s (972 k-points, 6 steps) to 31 s (800 k-points, spin-polarised, 9 steps) on 4 vCPUs (Intel Xeon), summing to 76 s.", "Our DFT code, r²SCAN relaxation, 3 runs: from 16 s (3 atoms, 6,561 k-points, 6 steps) to 33 s (6 atoms, 480 k-points, spin-polarised, 9 steps) on 16 vCPUs (Intel Xeon), summing to 79 s.", "Our DFT code, r²SCAN single point, 2 runs (3 atoms, spin-polarised, light settings): 17 s (800 k-points) and 22 s (784 k-points) on 4 vCPUs (Intel Xeon).", "Our DFT code, r²SCAN single point with band energies (3 atoms, 1,125 k-points, bands at 545 k-points): 14 s on 4 vCPUs (Intel Xeon).", "Our DFT code, r²SCAN single point with density of states (3 atoms, 4,000 k-points): 21 s on 4 vCPUs (Intel Xeon).", "Our DFT code, r²SCAN+SOC single point with density of states (3 atoms, 4,000 k-points): 12 s on 16 vCPUs (AMD EPYC).", "Together these used 58 vCPU-minutes."]}}